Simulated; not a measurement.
{"material": "β-Al₀.₅Ga₁.₅O₃/β-Al₀.₇₅In₀.₂₅GaO₃ on β-Al₀.₇₅In₀.₂₅GaO₃(010)", "family": "junctions of β-Ga₂O₃'s alloys", "design": {"substrate": "beta-Al0.75In0.25GaO3", "face": "010", "first": "beta-Al0.5Ga1.5O3", "second": "beta-Al0.75In0.25GaO3"}, "junction": "β-Al₀.₅Ga₁.₅O₃/β-Al₀.₇₅In₀.₂₅GaO₃ on β-Al₀.₇₅In₀.₂₅GaO₃(010)", "structure": "β-gallia", "substrate": "β-Al₀.₇₅In₀.₂₅GaO₃", "face": "(010)", "method": {"program": "dft", "version": "0.2.0 for most permittivities and relaxations of superlattices", "settings": "PAW at 520 eV. Each layer is relaxed in r²SCAN as a strained bulk crystal. Its band edges are those of a dielectric-dependent hybrid, which is PBE0 with its share of exact exchange set once to the inverse of the layer's electronic permittivity in r²SCAN. r²SCAN adds the shifts from a finer k-mesh and from spin–orbit coupling. The potentials at the atoms of an r²SCAN superlattice line up the two layers, whose middles are held while the interfaces relax, and the barriers are the mean of its two interfaces'."}, "check_against_measurements": {"summary": "The barrier for electrons was compared with 10 measured junctions of β-(Al,Ga)₂O₃ on β-Ga₂O₃ (Bhuiyan et al., 2020, 2021 and 2023; Wakabayashi et al., 2018), each a valence offset from photoemission plus measured gaps, with up to 52% Al, which was rounded to eighths. Its mean error was 0.07 eV in a value and 0.12 eV in a change between two junctions, but nine of the ten come from one laboratory and are uncertain by 0.15 to 0.2 eV, and four are on (100), which isn't offered here since its calculated value depends by up to 0.2 eV on where the alloy's cell is cut. The barrier for holes, on which the type of alignment rests, failed its check, and the face's effect, alloys with In or more Al, other substrates and the gaps are unchecked.", "properties": {"barrier for electrons": {"bar": "met", "least_change_taken_as_resolved": "0.2 eV"}}, "failed": {"barrier for holes": "an error in a change of 0.133 eV, against a bar of 0.06 and 0.125 for predicting no change"}}, "warnings": "An alloy is one small ordered cell, the interfaces are undoped, and the atoms don't vibrate. Whether a layer could be grown, or would relax its strain, separate or take another structure, is untested.", "definitions": "The barrier for electrons is the second layer's conduction edge less the first's, and that for holes is the first's valence edge less the second's. Of the four methods, the last is the result, and the only one that the check against measurements speaks of. The substrate only sets the lattice in the plane. Strain is positive under tension, against a lattice that in an alloy is interpolated linearly between calculated ones.", "barriers_from_the_first_layer_into_the_second_eV": {"r²SCAN": {"electrons": 0.05, "holes": -0.004}, "HSE06": {"electrons": 0.023, "holes": 0.001}, "dielectric-dependent hybrid": {"electrons": 0.047, "holes": 0.048}, "that hybrid with spin–orbit coupling": {"electrons": 0.047, "holes": 0.048}}, "calculated_alignment": "between straddling and staggered, as one barrier is under 0.1 eV", "layers": [{"material": "β-Al₀.₅Ga₁.₅O₃", "is_an_ordered_model_of_an_alloy": true, "strains_along_the_cell_vectors_in_the_plane_percent": [0.5, 1.04], "principal_strains_in_the_plane_percent": [0.37, 1.37], "strain_along_the_growth_percent": -0.87, "mean_bonds_A": {"Al–O": 1.945, "Ga–O": 1.995, "Ga–O in tetrahedra": 1.847}, "electronic_permittivity_r2scan": 3.57, "share_of_exact_exchange": 0.28, "orbitals_of_the_edges_r2scan": {"valence": {"O 2p": 0.983, "Ga 4p": 0.006, "Ga 3d": 0.006}, "conduction": {"O 2s": 0.304, "O 2p": 0.047, "Al 3s": 0.074, "Ga 4s": 0.559, "Ga 4p": 0.015}}, "gap_eV": {"r²SCAN": 3.289, "HSE06": 4.418, "dielectric-dependent hybrid": 5.452, "that hybrid with spin–orbit coupling": 5.452}, "structure_before_relaxing_A": {"symbols": ["O", "O", "O", "O", "O", "O", "O", "O", "O", "O", "O", "O", "Al", "Al", "Ga", "Ga", "Ga", "Ga", "Ga", "Ga"], "cell": [[5.79, 0.0, 0.0], [-2.845791, 11.933369, 0.0], [0.0, 0.0, 2.991451]], "positions": [[0.167344, 1.969006, 0.0], [2.767448, 2.064473, 0.0], [0.076518, 5.918951, 0.0], [2.867691, 6.014418, 0.0], [0.176761, 9.868896, 0.0], [2.776865, 9.964363, 0.0], [4.290587, 0.047733, 1.495726], [1.599656, 3.902212, 1.495726], [4.19976, 3.997679, 1.495726], [-1.255551, 7.93569, 1.495726], [1.344553, 8.031157, 1.495726], [-1.346378, 11.885636, 1.495726], [3.004371, 4.057345, 0.0], [-0.060162, 7.876024, 0.0], [1.362733, 1.909339, 1.495726], [1.581476, 10.02403, 1.495726], [4.346929, 1.074003, 0.0], [-1.40272, 10.859366, 0.0], [0.020176, 4.892681, 1.495726], [2.924033, 7.040688, 1.495726]]}, "structure_after_relaxing_A": {"symbols": ["O", "O", "O", "O", "O", "O", "O", "O", "O", "O", "O", "O", "Al", "Al", "Ga", "Ga", "Ga", "Ga", "Ga", "Ga"], "cell": [[5.79, 0.0, 0.0], [-2.845791, 11.933369, 0.0], [0.0, 0.0, 2.980975]], "positions": [[0.165676, 1.986559, 0.0], [2.800214, 2.144358, 0.0], [0.069345, 5.972378, 0.0], [2.874864, 5.960991, 0.0], [0.143995, 9.789012, 0.0], [2.778534, 9.94681, 0.0], [4.285371, 0.027465, 1.490487], [1.629047, 3.939089, 1.490487], [4.160224, 4.05515, 1.490487], [-1.216015, 7.878219, 1.490487], [1.315162, 7.994281, 1.490487], [-1.341162, 11.905905, 1.490487], [2.992719, 4.098559, 0.0], [-0.04851, 7.83481, 0.0], [1.394451, 1.929066, 1.490487], [1.549758, 10.004303, 1.490487], [4.350337, 1.095641, 0.0], [-1.406128, 10.837728, 0.0], [0.008548, 4.901348, 1.490487], [2.935661, 7.032021, 1.490487]]}}, {"material": "β-Al₀.₇₅In₀.₂₅GaO₃", "is_an_ordered_model_of_an_alloy": true, "strains_along_the_cell_vectors_in_the_plane_percent": [0.0, 0.0], "principal_strains_in_the_plane_percent": [0.0, 0.0], "strain_along_the_growth_percent": -0.49, "mean_bonds_A": {"In–O": 2.13, "Al–O": 1.947, "Ga–O in tetrahedra": 1.844}, "electronic_permittivity_r2scan": 3.49, "share_of_exact_exchange": 0.287, "orbitals_of_the_edges_r2scan": {"valence": {"O 2p": 0.982, "Ga 3d": 0.01}, "conduction": {"O 2s": 0.294, "O 2p": 0.073, "In 5s": 0.153, "Al 3s": 0.122, "Ga 4s": 0.344, "Ga 4p": 0.009}}, "gap_eV": {"r²SCAN": 3.335, "HSE06": 4.442, "dielectric-dependent hybrid": 5.547, "that hybrid with spin–orbit coupling": 5.548}, "structure_before_relaxing_A": {"symbols": ["O", "O", "O", "O", "O", "O", "O", "O", "O", "O", "O", "O", "In", "Al", "Al", "Al", "Ga", "Ga", "Ga", "Ga"], "cell": [[5.79, 0.0, 0.0], [-2.845791, 11.933369, 0.0], [0.0, 0.0, 3.037]], "positions": [[0.167344, 1.969006, 0.0], [2.767448, 2.064473, 0.0], [0.076518, 5.918951, 0.0], [2.867691, 6.014418, 0.0], [0.176761, 9.868896, 0.0], [2.776865, 9.964363, 0.0], [4.290587, 0.047733, 1.5185], [1.599656, 3.902212, 1.5185], [4.19976, 3.997679, 1.5185], [-1.255551, 7.93569, 1.5185], [1.344553, 8.031157, 1.5185], [-1.346378, 11.885636, 1.5185], [3.004371, 4.057345, 0.0], [-0.060162, 7.876024, 0.0], [1.362733, 1.909339, 1.5185], [1.581476, 10.02403, 1.5185], [4.346929, 1.074003, 0.0], [-1.40272, 10.859366, 0.0], [0.020176, 4.892681, 1.5185], [2.924033, 7.040688, 1.5185]]}, "structure_after_relaxing_A": {"symbols": ["O", "O", "O", "O", "O", "O", "O", "O", "O", "O", "O", "O", "In", "Al", "Al", "Al", "Ga", "Ga", "Ga", "Ga"], "cell": [[5.79, 0.0, 0.0], [-2.845791, 11.933369, 0.0], [0.0, 0.0, 3.022105]], "positions": [[0.161648, 1.794958, -0.0], [2.673943, 1.900248, -0.0], [0.14448, 6.068286, 0.0], [2.919222, 6.204329, 0.0], [0.187159, 9.857999, -0.0], [2.715973, 9.954465, -0.0], [4.26565, -0.07098, 1.511052], [1.460451, 3.779613, 1.511052], [4.383364, 3.977913, 1.511052], [-1.143533, 7.99454, 1.511052], [1.336253, 8.132094, 1.511052], [-1.394857, 11.852549, 1.511052], [2.978129, 4.076707, 0.0], [0.004261, 7.948561, 0.0], [1.295653, 1.781348, 1.511052], [1.540155, 10.031874, 1.511052], [4.304867, 0.977028, -0.0], [-1.437656, 10.811824, -0.0], [0.067707, 5.015073, 1.511052], [2.979221, 7.245262, 1.511052]]}}], "superlattice": {"thicknesses_A": {"β-Al₀.₅Ga₁.₅O₃": 10.4, "β-Al₀.₇₅In₀.₂₅GaO₃": 10.6}, "atoms_held": [2, 5, 9, 12, 16, 19, 22, 25, 29, 32, 36, 39, 44, 47, 50, 53, 58, 61, 64, 67, 71, 74, 78, 81, 85, 88, 93, 96, 100, 103, 107, 110, 113, 116, 121, 124, 127, 130, 135, 138], "structure_before_relaxing_A": {"symbols": ["O", "O", "O", "O", "O", "O", "O", "O", "O", "O", "O", "O", "O", "O", "O", "O", "O", "O", "O", "O", "O", "O", "O", "O", "O", "O", "O", "O", "O", "O", "O", "O", "O", "O", "O", "O", "O", "O", "O", "O", "O", "O", "Al", "Al", "Al", "Al", "Al", "Al", "Al", "Ga", "Ga", "Ga", "Ga", "Ga", "Ga", "Ga", "Ga", "Ga", "Ga", "Ga", "Ga", "Ga", "Ga", "Ga", "Ga", "Ga", "Ga", "Ga", "Ga", "Ga", "O", "O", "O", "O", "O", "O", "O", "O", "O", "O", "O", "O", "O", "O", "O", "O", "O", "O", "O", "O", "O", "O", "O", "O", "O", "O", "O", "O", "O", "O", "O", "O", "O", "O", "O", "O", "O", "O", "O", "O", "O", "O", "In", "In", "In", "Al", "Al", "Al", "Al", "Al", "Al", "Al", "Al", "Al", "Al", "Al", "Ga", "Ga", "Ga", "Ga", "Ga", "Ga", "Ga", "Ga", "Ga", "Ga", "Ga", "Ga", "Ga", "Ga"], "cell": [[5.79, 0.0, 0.0], [-2.845791, 11.933369, 0.0], [0.0, 0.0, 21.01078]], "positions": [[0.165676, 1.986559, 0.0], [0.165676, 1.986559, 2.980975], [0.165676, 1.986559, 5.96195], [0.165676, 1.986559, 8.942925], [2.800214, 2.144358, 2.980975], [2.800214, 2.144358, 5.96195], [2.800214, 2.144358, 8.942925], [0.069345, 5.972378, 0.0], [0.069345, 5.972378, 2.980975], [0.069345, 5.972378, 5.96195], [0.069345, 5.972378, 8.942925], [2.874864, 5.960991, 2.980975], [2.874864, 5.960991, 5.96195], [2.874864, 5.960991, 8.942925], [0.143995, 9.789012, 0.0], [0.143995, 9.789012, 2.980975], [0.143995, 9.789012, 5.96195], [0.143995, 9.789012, 8.942925], [2.778534, 9.94681, 2.980975], [2.778534, 9.94681, 5.96195], [2.778534, 9.94681, 8.942925], [4.285371, 0.027465, 1.490487], [4.285371, 0.027465, 4.471462], [4.285371, 0.027465, 7.452437], [1.629047, 3.939089, 1.490487], [1.629047, 3.939089, 4.471462], [1.629047, 3.939089, 7.452437], [1.629047, 3.939089, 10.433412], [4.160224, 4.05515, 1.490487], [4.160224, 4.05515, 4.471462], [4.160224, 4.05515, 7.452437], [-1.216015, 7.878219, 1.490487], [-1.216015, 7.878219, 4.471462], [-1.216015, 7.878219, 7.452437], [-1.216015, 7.878219, 10.433412], [1.315162, 7.994281, 1.490487], [1.315162, 7.994281, 4.471462], [1.315162, 7.994281, 7.452437], [-1.341162, 11.905905, 1.490487], [-1.341162, 11.905905, 4.471462], [-1.341162, 11.905905, 7.452437], [-1.341162, 11.905905, 10.433412], [2.992719, 4.098559, 0.0], [2.992719, 4.098559, 2.980975], [2.992719, 4.098559, 5.96195], [2.992719, 4.098559, 8.942925], [-0.04851, 7.83481, 2.980975], [-0.04851, 7.83481, 5.96195], [-0.04851, 7.83481, 8.942925], [1.394451, 1.929066, 1.490487], [1.394451, 1.929066, 4.471462], [1.394451, 1.929066, 7.452437], [1.549758, 10.004303, 1.490487], [1.549758, 10.004303, 4.471462], [1.549758, 10.004303, 7.452437], [1.549758, 10.004303, 10.433412], [4.350337, 1.095641, 0.0], [4.350337, 1.095641, 2.980975], [4.350337, 1.095641, 5.96195], [4.350337, 1.095641, 8.942925], [-1.406128, 10.837728, 2.980975], [-1.406128, 10.837728, 5.96195], [-1.406128, 10.837728, 8.942925], [0.008548, 4.901348, 1.490487], [0.008548, 4.901348, 4.471462], [0.008548, 4.901348, 7.452437], [2.935661, 7.032021, 1.490487], [2.935661, 7.032021, 4.471462], [2.935661, 7.032021, 7.452437], [2.935661, 7.032021, 10.433412], [0.161648, 1.794958, 11.944465], [0.161648, 1.794958, 14.96657], [0.161648, 1.794958, 17.988675], [2.673943, 1.900248, 11.944465], [2.673943, 1.900248, 14.96657], [2.673943, 1.900248, 17.988675], [2.673943, 1.900248, 0.0], [0.14448, 6.068286, 11.944465], [0.14448, 6.068286, 14.96657], [0.14448, 6.068286, 17.988675], [2.919222, 6.204329, 11.944465], [2.919222, 6.204329, 14.96657], [2.919222, 6.204329, 17.988675], [2.919222, 6.204329, 0.0], [0.187159, 9.857999, 11.944465], [0.187159, 9.857999, 14.96657], [0.187159, 9.857999, 17.988675], [2.715973, 9.954465, 11.944465], [2.715973, 9.954465, 14.96657], [2.715973, 9.954465, 17.988675], [2.715973, 9.954465, 0.0], [1.419859, 11.862389, 10.433412], [1.419859, 11.862389, 13.455517], [1.419859, 11.862389, 16.477622], [1.419859, 11.862389, 19.499727], [1.460451, 3.779613, 13.455517], [1.460451, 3.779613, 16.477622], [1.460451, 3.779613, 19.499727], [4.383364, 3.977913, 10.433412], [4.383364, 3.977913, 13.455517], [4.383364, 3.977913, 16.477622], [4.383364, 3.977913, 19.499727], [-1.143533, 7.99454, 13.455517], [-1.143533, 7.99454, 16.477622], [-1.143533, 7.99454, 19.499727], [1.336253, 8.132094, 10.433412], [1.336253, 8.132094, 13.455517], [1.336253, 8.132094, 16.477622], [1.336253, 8.132094, 19.499727], [-1.394857, 11.852549, 13.455517], [-1.394857, 11.852549, 16.477622], [-1.394857, 11.852549, 19.499727], [2.978129, 4.076707, 11.944465], [2.978129, 4.076707, 14.96657], [2.978129, 4.076707, 17.988675], [0.004261, 7.948561, 11.944465], [0.004261, 7.948561, 14.96657], [0.004261, 7.948561, 17.988675], [0.004261, 7.948561, 0.0], [1.295653, 1.781348, 10.433412], [1.295653, 1.781348, 13.455517], [1.295653, 1.781348, 16.477622], [1.295653, 1.781348, 19.499727], [1.540155, 10.031874, 13.455517], [1.540155, 10.031874, 16.477622], [1.540155, 10.031874, 19.499727], [4.304867, 0.977028, 11.944465], [4.304867, 0.977028, 14.96657], [4.304867, 0.977028, 17.988675], [-1.437656, 10.811824, 11.944465], [-1.437656, 10.811824, 14.96657], [-1.437656, 10.811824, 17.988675], [-1.437656, 10.811824, 0.0], [0.067707, 5.015073, 10.433412], [0.067707, 5.015073, 13.455517], [0.067707, 5.015073, 16.477622], [0.067707, 5.015073, 19.499727], [2.979221, 7.245262, 13.455517], [2.979221, 7.245262, 16.477622], [2.979221, 7.245262, 19.499727]]}, "structure_after_relaxing_A": {"symbols": ["O", "O", "O", "O", "O", "O", "O", "O", "O", "O", "O", "O", "O", "O", "O", "O", "O", "O", "O", "O", "O", "O", "O", "O", "O", "O", "O", "O", "O", "O", "O", "O", "O", "O", "O", "O", "O", "O", "O", "O", "O", "O", "Al", "Al", "Al", "Al", "Al", "Al", "Al", "Ga", "Ga", "Ga", "Ga", "Ga", "Ga", "Ga", "Ga", "Ga", "Ga", "Ga", "Ga", "Ga", "Ga", "Ga", "Ga", "Ga", "Ga", "Ga", "Ga", "Ga", "O", "O", "O", "O", "O", "O", "O", "O", "O", "O", "O", "O", "O", "O", "O", "O", "O", "O", "O", "O", "O", "O", "O", "O", "O", "O", "O", "O", "O", "O", "O", "O", "O", "O", "O", "O", "O", "O", "O", "O", "O", "O", "In", "In", "In", "Al", "Al", "Al", "Al", "Al", "Al", "Al", "Al", "Al", "Al", "Al", "Ga", "Ga", "Ga", "Ga", "Ga", "Ga", "Ga", "Ga", "Ga", "Ga", "Ga", "Ga", "Ga", "Ga"], "cell": [[5.79, 0.0, 0.0], [-2.845791, 11.933369, 0.0], [0.0, 0.0, 21.01078]], "positions": [[0.183879, 1.880174, -0.079928], [0.169368, 1.971642, 2.961253], [0.165676, 1.986559, 5.96195], [0.199348, 1.895203, 9.003686], [2.794841, 2.138521, 2.968364], [2.800214, 2.144358, 5.96195], [2.774255, 2.102609, 8.981851], [0.093115, 6.02509, 0.010392], [0.06779, 5.979326, 2.978752], [0.069345, 5.972378, 5.96195], [0.092317, 6.020781, 8.920852], [2.86731, 5.963593, 2.972703], [2.874864, 5.960991, 5.96195], [2.871576, 5.972367, 8.96638], [0.160702, 9.815314, -0.057335], [0.145464, 9.788554, 2.974282], [0.143995, 9.789012, 5.96195], [0.149774, 9.806741, 8.938126], [2.773721, 9.95145, 2.965995], [2.778534, 9.94681, 5.96195], [2.784462, 9.93846, 8.963188], [4.281755, 0.025032, 1.474564], [4.285371, 0.027465, 4.471462], [4.292901, 0.033077, 7.456963], [1.615377, 3.926761, 1.481095], [1.629047, 3.939089, 4.471462], [1.623628, 3.932339, 7.447441], [1.545352, 3.837094, 10.308397], [4.153559, 4.060274, 1.516661], [4.160224, 4.05515, 4.471462], [4.161462, 4.052537, 7.42152], [-1.221747, 7.898146, 1.478693], [-1.216015, 7.878219, 4.471462], [-1.220633, 7.885604, 7.449664], [-1.186619, 7.934048, 10.435934], [1.320626, 8.015228, 1.473358], [1.315162, 7.994281, 4.471462], [1.319254, 8.00562, 7.451026], [-1.346985, 11.875615, 1.469792], [-1.341162, 11.905905, 4.471462], [-1.337886, 11.894786, 7.454057], [-1.363112, 11.900702, 10.453714], [2.97361, 4.072872, 0.056186], [2.98716, 4.090451, 2.994165], [2.992719, 4.098559, 5.96195], [2.976422, 4.073182, 8.875905], [-0.050297, 7.848228, 2.977241], [-0.04851, 7.83481, 5.96195], [-0.038865, 7.877445, 8.931073], [1.375446, 1.893022, 1.448662], [1.394451, 1.929066, 4.471462], [1.382602, 1.903236, 7.474805], [1.563226, 10.016448, 1.454211], [1.549758, 10.004303, 4.471462], [1.555492, 10.016756, 7.460661], [1.564379, 10.021282, 10.471481], [4.332841, 1.057801, -0.046749], [4.34604, 1.088529, 2.969945], [4.350337, 1.095641, 5.96195], [4.344749, 1.089064, 8.962386], [-1.404811, 10.834478, 2.976835], [-1.406128, 10.837728, 5.96195], [-1.405762, 10.843345, 8.957728], [0.000724, 4.916944, 1.482681], [0.008548, 4.901348, 4.471462], [0.004491, 4.912109, 7.455124], [2.934372, 7.031373, 1.476756], [2.935661, 7.032021, 4.471462], [2.93312, 7.033269, 7.45586], [2.955714, 7.123144, 10.413475], [0.181294, 1.860382, 11.950785], [0.161648, 1.794958, 14.96657], [0.164312, 1.841197, 17.989962], [2.692061, 1.927404, 11.950085], [2.673943, 1.900248, 14.96657], [2.686014, 1.91769, 17.983035], [2.770709, 2.094433, -0.058021], [0.101353, 6.003648, 11.919428], [0.14448, 6.068286, 14.96657], [0.104861, 6.014496, 18.021335], [2.896625, 6.180987, 11.976939], [2.919222, 6.204329, 14.96657], [2.89634, 6.180665, 17.961389], [2.866311, 5.977888, -0.039195], [0.167544, 9.83247, 11.983308], [0.187159, 9.857999, 14.96657], [0.178332, 9.842042, 18.003022], [2.754232, 9.953869, 12.02065], [2.715973, 9.954465, 14.96657], [2.713276, 9.972989, 17.97689], [2.745809, 9.957218, -0.093647], [1.430874, 11.933999, 10.440381], [1.422453, 11.868695, 13.451989], [1.419859, 11.862389, 16.477622], [1.418823, 11.874184, 19.498373], [1.479801, 3.784441, 13.438761], [1.460451, 3.779613, 16.477622], [1.538152, 3.832497, 19.622053], [4.262701, 4.020145, 10.218939], [4.378696, 3.961825, 13.431878], [4.383364, 3.977913, 16.477622], [4.253412, 4.027174, 19.712751], [-1.141104, 7.97064, 13.458104], [-1.143533, 7.99454, 16.477622], [-1.183555, 7.92964, 19.502407], [1.31791, 8.039578, 10.441063], [1.329402, 8.119863, 13.460222], [1.336253, 8.132094, 16.477622], [1.332548, 8.085378, 19.492952], [-1.386817, 11.878631, 13.467778], [-1.394857, 11.852549, 16.477622], [-1.364386, 11.903502, 19.486285], [3.006122, 4.088685, 11.882009], [2.978129, 4.076707, 14.96657], [3.002394, 4.080107, 18.040758], [-0.019012, 7.898808, 11.937121], [0.004261, 7.948561, 14.96657], [-0.012437, 7.910463, 18.006348], [-0.035436, 7.884206, -0.005225], [1.360845, 1.852042, 10.466448], [1.310998, 1.810861, 13.470814], [1.295653, 1.781348, 16.477622], [1.350167, 1.847299, 19.474375], [1.534334, 10.024438, 13.473507], [1.540155, 10.031874, 16.477622], [1.532505, 10.011989, 19.469786], [4.334655, 1.015032, 11.966085], [4.304867, 0.977028, 14.96657], [4.320788, 0.980458, 17.985471], [-1.417514, 10.839892, 11.960979], [-1.437656, 10.811824, 14.96657], [-1.434899, 10.820295, 17.995382], [-1.421963, 10.827674, -0.039528], [0.040979, 4.943518, 10.396665], [0.070438, 4.998604, 13.459744], [0.067707, 5.015073, 16.477622], [0.036373, 4.946538, 19.544131], [2.974292, 7.245285, 13.461161], [2.979221, 7.245262, 16.477622], [2.950316, 7.132147, 19.524183]]}}, "run_times": ["r²SCAN relaxation of a strained layer in the DFT code, 2 runs (20 atoms): 53 to 55 s each on 16 vCPUs (AMD EPYC, Intel Xeon).", "r²SCAN bands and permittivity of a strained layer in the DFT code, 2 runs (20 atoms): 80 to 137 s each on 16 vCPUs (AMD EPYC, Intel Xeon).", "r²SCAN, HSE06, dielectric-dependent hybrid and spin–orbit levels of a strained layer in the DFT code, 2 runs (20 atoms): 73 to 141 s each on 16 vCPUs (AMD EPYC).", "r²SCAN relaxation of the superlattice (140 atoms): 127 s on 16 vCPUs (AMD EPYC)."]}